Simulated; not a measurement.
{"formula": "CuGe12Si16P3", "space_group": "P1", "property": "Bader charges", "method": {"name": "r²SCAN, with Bader's analysis of the density", "program": "our DFT code", "known_error": "In our tests on over 100 crystals, our DFT code's and VASP's mean charges of an element differed by 0.01 e in the median, and by about 0.3 e at most, in perchlorates, where our DFT code's match a calculation with all the electrons."}, "notes": ["Sites are numbered by element in the order of the structure's list, and are given only where an element's atoms differ by 0.05 e or more.", "A Bader charge is not an oxidation state: in a salt it's usually smaller, and in an alloy it also counts how the atoms share the space.", "Our own script averages the atoms' charges, and gives any maximum of the density on a bond between two like atoms of a non-metal or metalloid to those atoms.", "The remaining notes are on the crystal's structure and ground state.", "In an intermetallic compound, boride, carbide or silicide of a transition metal, the gap in r²SCAN can be too wide as well as too narrow."], "structure": {"cell": {"a": 6.719, "b": 10.271, "c": 10.274, "alpha": 81.73, "beta": 83.77, "gamma": 70.95}, "sites": [["Cu", "1a", 0.0025, 0.0008, -0.0011], ["Ge", "1a", 0.3537, 0.8012, 0.3449], ["Ge", "1a", 0.3541, 0.6704, 0.7226], ["Ge", "1a", 0.3643, 0.2878, 0.852], ["Ge", "1a", 0.486, 0.1821, 0.4218], ["Ge", "1a", 0.4929, 0.5605, 0.2978], ["Ge", "1a", 0.4986, 0.0463, 0.8004], ["Ge", "1a", 0.8581, 0.6127, 0.9139], ["Ge", "1a", 0.8601, 0.3513, 0.6588], ["Ge", "1a", 0.8801, 0.9806, 0.8011], ["Ge", "1a", 0.9755, 0.3707, 0.8706], ["Ge", "1a", 0.9828, 0.1142, 0.605], ["Ge", "1a", 0.9866, 0.5002, 0.486], ["Si", "1a", 0.3584, 0.0408, 0.5968], ["Si", "1a", 0.359, 0.5483, 0.0939], ["Si", "1a", 0.3618, 0.168, 0.2119], ["Si", "1a", 0.3629, 0.4191, 0.4711], ["Si", "1a", 0.4845, 0.4311, 0.6757], ["Si", "1a", 0.4899, 0.8114, 0.5496], ["Si", "1a", 0.5006, 0.312, 0.0503], ["Si", "1a", 0.5027, 0.9304, 0.1684], ["Si", "1a", 0.861, 0.7349, 0.5354], ["Si", "1a", 0.8641, 0.1051, 0.3976], ["Si", "1a", 0.8716, 0.8633, 0.153], ["Si", "1a", 0.8713, 0.4782, 0.2801], ["Si", "1a", 0.9752, 0.8718, 0.36], ["Si", "1a", 0.9745, 0.7547, 0.7368], ["Si", "1a", 0.9838, 0.6295, 0.1183], ["Si", "1a", 0.9862, 0.2481, 0.2291], ["P", "1a", 0.3529, 0.9194, 0.9779], ["P", "1a", 0.4792, 0.6939, 0.9305], ["P", "1a", 0.8644, 0.2235, 0.0376]], "relaxed_in": "r²SCAN", "starting_structure": "a calculated one from the Open Quantum Materials Database"}, "values": {"mean_charges_e": {"Cu": 0.04, "Ge": -0.14, "Si": 0.26, "P": -0.83}, "charges_of_unlike_sites_e": {"Ge1": -0.28, "Ge2": -0.15, "Ge3": -0.18, "Ge4": -0.34, "Ge5": -0.27, "Ge6": 0.07, "Ge7": -0.09, "Ge8": -0.09, "Ge9": -0.03, "Ge10": 0.18, "Ge11": -0.2, "Ge12": -0.29, "Si1": 0.28, "Si2": 0.4, "Si3": 0.08, "Si4": 0.27, "Si5": 0.25, "Si6": 0.13, "Si7": 0.54, "Si8": 0.39, "Si9": 0.12, "Si10": 0.18, "Si11": 0.46, "Si12": 0.18, "Si13": 0.08, "Si14": 0.27, "Si15": 0.05, "Si16": 0.46, "P1": -0.61, "P2": -0.71, "P3": -1.15}, "mean_basin_volumes_Å3": {"Cu": 15.7, "Ge": 22.3, "Si": 19.2, "P": 23.6}}, "ground_state": {"method": "r²SCAN", "program": "our DFT code", "energy_above_hull_meV_per_atom": 70, "magnetic_order": "none"}, "run_times": {"this_property": ["Our DFT code, r²SCAN single point with Bader charges (32 atoms, 72 k-points): 56 s on 16 vCPUs (AMD EPYC)."]}}